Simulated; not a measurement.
{"material": "Nb₃Pt on Ge(111)", "family": "metallic compounds on silicon and germanium", "design": {"semiconductor": "Ge", "face": "(111)", "contact": "Nb3Pt"}, "name": "Nb₃Pt on Ge(111)", "semiconductor": "Ge", "semiconductor_face": "(111)", "contact": "Nb3Pt", "contact_structure": "relaxed from COD 1538015", "contact_space_group": "Pm-3n", "spin": "none, so any magnetic order is left out", "terminating_element": null, "segregated_element": null, "method": "Periodic cells of alternating semiconductor and contact, each with two interfaces and its own orientation of the contact, which takes the strain. The learned potential PET-MAD chose each cell's endings and arrangement. Our DFT code then relaxed all but the semiconductor's middle in r²SCAN (PAW, 480 eV). A barrier joins r²SCAN's Fermi level to the bulk's HSE06 band edges through the electrostatic potential in that middle, with spin–orbit coupling in the valence edge. It and the interface energy are means of the cell's two interfaces. The interface energy is against the bulk semiconductor and the strained contact, whose strain energy is the learned potential's, at the chemical potentials given, which are in the middle of any range that is left free, and against the pure element for any added atoms. That with no reservoir has each cell at the potentials that favour it least, of those that the two crystals allow. A relaxation has settled once its forces are under 0.12 eV/Å and the next step promises under 0.03 eV, or once they are under 0.35 eV/Å and two steps have gained under 0.03 eV.", "check_against_measurements": {"summary": "This method failed its comparison with measurements on such contacts. Against published barriers of 12 compound contacts on Si and Ge, half of them sputtered nitrides and most with one reading, it was 0.30 eV off (root mean square). The difference between two contacts was 0.36 eV off, which is worse than the 0.26 eV of predicting none, and had the right sign in only 7 of 18 pairs that differ by 0.2 eV or more. Three of the nitrides, including the worst miss, had an amorphous layer at the interface, which the calculation lacks, but it fails without them too. SiGe and interface energies are unchecked. So these values are this method's, and aren't known to be a real contact's.", "properties": {}}, "known_limit": "In the comparison with measurements, six of the seven contacts on Ge whose electron barriers were calculated under 0.35 eV measure 0.49 to 0.60 eV. So a low calculated electron barrier on Ge, or a high one for holes, is probably not a real contact's.", "notes": ["with one cell, the barrier is that of the arrangement found, and another search could give a different one", "every interface is clean and at 0 K; the search lets the outer 3 to 4 Å of each crystal mix, which for a reactive metal can take up most or all of the contact, as that may be only 11 Å thick", "the search is short and can miss the lowest arrangement, and the barriers have no image lowering or band bending", "the k-mesh is shifted to leave out the zone's centre, so states at a band's very edge aren't sampled; a negative barrier means that the Fermi level lies in the band, and its size is rough", "VASP supplied the band edges' small steps from the k-mesh to the true extrema, and the spin–orbit shift"], "caution": "Some of these results are doubtful; see the notes after them.", "electron_barrier_eV": 0.7, "hole_barrier_eV": -0.04, "hse06_band_gap_eV": 0.65, "interface_energy_J_per_m2": 0.35, "interface_energy_with_no_reservoir_J_per_m2": 0.52, "values_are": "means over the cells", "cells_without_a_result": 0, "barrier_standard_error_eV": 0.14, "barrier_standard_error_is": "from the 0.14 eV by which such a contact's cells usually scatter", "chemical_potentials_against_the_elements_eV": {"Ge": 0.0, "Nb": -0.3, "Pt": -0.91}, "cells": [{"contact_face": "(111)", "contact_strains_percent": [-5.0, -5.0], "area_angstrom2": 41.8, "formula": "Ge44Nb24Pt9", "electron_barrier_eV": 0.7, "hole_barrier_eV": -0.04, "interface_energy_J_per_m2": 0.35, "k_mesh": [4, 4, 1], "largest_force_eV_per_angstrom": 0.076, "relaxation_settled": true, "thickest_mixed_layer_angstrom": 0.0, "contact_atoms": 33, "contact_atoms_over_3.6_angstrom_from_the_semiconductors": 17, "structure_from_the_learned_potential": {"lattice_angstrom": [[0.0, 6.951, 0.0], [-6.02, -3.476, 0.0], [-0.007, 2.31, 37.017]], "species": ["Pt", "Nb", "Nb", "Nb", "Pt", "Nb", "Nb", "Nb", "Pt", "Ge", "Ge", "Ge", "Ge", "Ge", "Ge", "Ge", "Ge", "Ge", "Ge", "Ge", "Ge", "Ge", "Ge", "Ge", "Ge", "Ge", "Ge", "Ge", "Ge", "Ge", "Ge", "Ge", "Ge", "Ge", "Ge", "Ge", "Ge", "Ge", "Ge", "Ge", "Ge", "Ge", "Ge", "Ge", "Ge", "Ge", "Ge", "Ge", "Ge", "Ge", "Ge", "Ge", "Ge", "Pt", "Nb", "Nb", "Nb", "Pt", "Nb", "Nb", "Nb", "Pt", "Nb", "Nb", "Nb", "Pt", "Nb", "Nb", "Nb", "Pt", "Nb", "Nb", "Nb", "Pt", "Nb", "Nb", "Nb"], "cartesian_positions_angstrom": [[-2.003, 5.8, -15.267], [-3.981, 0.627, -14.572], [-5.49, 3.148, -14.573], [-2.554, 3.192, -14.576], [-6.014, -1.151, -14.01], [-3.52, -1.926, -12.868], [-0.573, 4.869, -12.866], [-1.908, 0.545, -12.866], [-4.006, 2.322, -12.262], [-6.017, -1.153, -11.577], [-5.951, 3.344, -11.081], [-2.15, 3.501, -11.082], [-3.922, 0.126, -11.083], [-6.006, 3.46, -8.613], [-2.021, 3.479, -8.614], [-3.995, 0.017, -8.614], [-6.018, 1.15, -7.789], [-1.991, 1.161, -7.788], [-4.014, 4.643, -7.788], [-2.007, 1.158, -5.325], [-4.013, -2.317, -5.325], [0.0, 4.634, -5.325], [0.0, 2.317, -4.506], [-2.007, 5.793, -4.506], [-4.013, 2.317, -4.506], [0.0, 2.317, -2.048], [-2.007, -1.158, -2.048], [-4.013, 2.317, -2.048], [-4.013, 0.0, -1.229], [0.0, 6.951, -1.229], [-2.007, 3.476, -1.229], [-4.013, 0.0, 1.229], [0.0, 0.0, 1.229], [-2.007, 3.476, 1.229], [-2.007, 1.158, 2.048], [-4.013, 4.634, 2.048], [0.0, 4.634, 2.048], [-2.007, 1.158, 4.506], [-4.013, -2.317, 4.506], [0.0, 4.634, 4.506], [0.0, 2.317, 5.325], [-2.007, 5.793, 5.325], [-4.013, 2.317, 5.325], [-4.028, 2.316, 7.786], [-6.021, -1.149, 7.786], [-2.006, 5.785, 7.787], [-2.023, 3.46, 8.614], [-4.0, -0.001, 8.615], [-0.014, 0.018, 8.615], [-2.102, 3.354, 11.078], [-3.874, -0.008, 11.08], [-0.065, 0.138, 11.081], [-6.029, 1.161, 11.581], [-2.011, 1.161, 12.262], [-2.502, 5.408, 12.865], [-5.444, -1.386, 12.869], [-4.109, 2.936, 12.87], [-6.024, 1.159, 14.013], [-0.53, 0.337, 14.574], [-2.038, 2.852, 14.576], [-3.466, 0.288, 14.576], [-4.016, 4.636, 15.271], [-1.529, 5.529, 16.144], [-4.488, 2.034, 16.144], [-6.033, -0.61, 16.147], [-2.01, 1.16, 16.968], [-2.534, 3.782, 17.703], [-5.498, 3.776, 17.704], [-4.019, -0.607, 17.706], [-6.024, 1.159, 18.51], [-3.491, 2.013, 19.313], [-0.53, 2.014, 19.315], [-2.007, -0.552, 19.315], [-4.016, 4.634, 20.052], [-4.497, 0.267, 20.872], [-1.541, 3.757, 20.874], [-6.012, 2.927, 20.874]]}, "structure_relaxed_in_r2scan": {"lattice_angstrom": [[0.0, 6.951, 0.0], [-6.02, -3.476, 0.0], [-0.035, 2.303, 37.043]], "species": ["Pt", "Nb", "Nb", "Nb", "Pt", "Nb", "Nb", "Nb", "Pt", "Ge", "Ge", "Ge", "Ge", "Ge", "Ge", "Ge", "Ge", "Ge", "Ge", "Ge", "Ge", "Ge", "Ge", "Ge", "Ge", "Ge", "Ge", "Ge", "Ge", "Ge", "Ge", "Ge", "Ge", "Ge", "Ge", "Ge", "Ge", "Ge", "Ge", "Ge", "Ge", "Ge", "Ge", "Ge", "Ge", "Ge", "Ge", "Ge", "Ge", "Ge", "Ge", "Ge", "Ge", "Pt", "Nb", "Nb", "Nb", "Pt", "Nb", "Nb", "Nb", "Pt", "Nb", "Nb", "Nb", "Pt", "Nb", "Nb", "Nb", "Pt", "Nb", "Nb", "Nb", "Pt", "Nb", "Nb", "Nb"], "cartesian_positions_angstrom": [[-1.991, 5.797, -15.298], [-4.001, 0.63, -14.544], [-5.482, 3.146, -14.571], [-2.526, 3.182, -14.529], [-6.011, -1.163, -14.062], [-3.505, -1.877, -12.878], [-0.624, 4.87, -12.869], [-1.905, 0.501, -12.886], [-4.023, 2.33, -12.31], [-6.012, -1.149, -11.601], [-5.946, 3.325, -11.058], [-2.206, 3.492, -11.06], [-3.9, 0.158, -11.05], [-6.011, 3.468, -8.604], [-2.032, 3.473, -8.607], [-4.014, 0.028, -8.597], [-6.026, 1.154, -7.786], [-1.994, 1.155, -7.784], [-4.01, 4.642, -7.786], [-2.007, 1.158, -5.325], [-4.013, -2.317, -5.325], [0.0, 4.634, -5.325], [0.0, 2.317, -4.506], [-2.007, 5.793, -4.506], [-4.013, 2.317, -4.506], [0.0, 2.317, -2.048], [-2.007, -1.158, -2.048], [-4.013, 2.317, -2.048], [-4.013, 0.0, -1.229], [0.0, 6.951, -1.229], [-2.007, 3.476, -1.229], [-4.013, 0.0, 1.229], [0.0, 0.0, 1.229], [-2.007, 3.476, 1.229], [-2.007, 1.158, 2.048], [-4.013, 4.634, 2.048], [0.0, 4.634, 2.048], [-2.007, 1.158, 4.506], [-4.013, -2.317, 4.506], [0.0, 4.634, 4.506], [0.0, 2.317, 5.325], [-2.007, 5.793, 5.325], [-4.013, 2.317, 5.325], [-4.023, 2.325, 7.782], [-6.011, -1.149, 7.784], [-2.007, 5.789, 7.784], [-2.003, 3.453, 8.595], [-3.985, 0.008, 8.605], [-0.006, 0.013, 8.603], [-2.115, 3.327, 11.047], [-3.808, -0.007, 11.057], [-0.068, 0.158, 11.056], [-6.022, 1.157, 11.598], [-1.991, 1.155, 12.307], [-2.509, 5.362, 12.874], [-5.389, -1.385, 12.864], [-4.108, 2.983, 12.884], [-6.022, 1.173, 14.058], [-0.531, 0.339, 14.566], [-2.011, 2.855, 14.54], [-3.488, 0.301, 14.526], [-4.023, 4.639, 15.296], [-1.538, 5.529, 16.154], [-4.469, 2.05, 16.147], [-6.043, -0.603, 16.174], [-2.015, 1.152, 16.927], [-2.556, 3.789, 17.71], [-5.488, 3.784, 17.746], [-4.017, -0.616, 17.688], [-6.034, 1.155, 18.519], [-3.492, 1.998, 19.329], [-0.561, 2.002, 19.292], [-2.032, -0.548, 19.351], [-4.034, 4.635, 20.112], [-4.51, 0.258, 20.885], [-1.58, 3.737, 20.891], [-6.026, 2.914, 20.865]]}}], "notes_on_the_results": {"notes": ["at hole barriers under 0.02 eV the Fermi level is inside r²SCAN's own valence band, whose holes may hold the barrier up", "the search could add or remove atoms at the chemical potentials given, as if from a reservoir, and the interface energy includes what that gained; had the two crystals been their only source, with pure elements left over, the same cells would give 0.52 J/m², or less if those elements reacted in turn"]}, "run_times": ["structure search with the learned potential PET-MAD (77 atoms): 486 s on 16 vCPUs (AMD EPYC).", "r²SCAN relaxation in our DFT code (77 atoms): 68 s on 16 vCPUs (AMD EPYC).", "r²SCAN single point in our DFT code (77 atoms): 233 s on 16 vCPUs (AMD EPYC)."]}